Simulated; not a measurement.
{"formula": "MgCrO4·5H2O", "space_group": "P-1", "property": "electric field gradients and quadrupole couplings", "method": {"name": "r²SCAN+rVV10", "program": "dft", "known_error": "In our tests on 74 crystals, 83 quadrupole couplings of various elements lay typically 10% from the measured ones, and within 25% four times in five, though small ones can be far off."}, "notes": ["The gradients are for atoms at rest. Vzz is the tensor's principal value of largest size. A coupling is the size of eQVzz/h, for the isotope's tabulated quadrupole moment Q (Stone, IAEA, INDC(NDS)-0833, 2021). A site's number counts its element's sites in the structure's order.", "Our tests had no ²H. Where water or a CH₃, NH₃ or NH₄ group turns, a measured coupling is an average, and can be far smaller.", "The remaining notes are on the crystal's structure and ground state.", "In a chromate or an alkali metal's vanadate, the gap in r²SCAN+rVV10 can be too wide, as four were by 15 to 23% in our tests."], "structure": {"cell": {"a": 6.11, "b": 6.273, "c": 10.49, "alpha": 76.34, "beta": 82.02, "gamma": 71}, "sites": [["Mg", "1a", 0, 0, 0], ["Mg", "1g", 0, 0.5, 0.5], ["Cr", "2i", 0.3567, 0.0278, 0.7102], ["O", "2i", 0.0316, 0.2309, 0.4176], ["O", "2i", 0.1507, 0.1919, 0.0713], ["O", "2i", 0.1753, 0.7021, 0.1235], ["O", "2i", 0.1756, 0.2865, 0.6643], ["O", "2i", 0.2775, 0.9189, 0.8611], ["O", "2i", 0.3034, 0.5393, 0.4042], ["O", "2i", 0.3461, 0.4524, 0.8669], ["O", "2i", 0.3572, 0.8589, 0.614], ["O", "2i", 0.3804, 0.9514, 0.2934], ["H", "2i", 0.1038, 0.8147, 0.5907], ["H", "2i", 0.1072, 0.6607, 0.2113], ["H", "2i", 0.1669, 0.1252, 0.3793], ["H", "2i", 0.2251, 0.2948, 0.0091], ["H", "2i", 0.2503, 0.1125, 0.1441], ["H", "2i", 0.2698, 0.4432, 0.7939], ["H", "2i", 0.3434, 0.6552, 0.1312], ["H", "2i", 0.2945, 0.6155, 0.8715], ["H", "2i", 0.3441, 0.682, 0.3698], ["H", "2i", 0.4413, 0.4075, 0.3962]], "relaxed_in": "r²SCAN+rVV10", "starting_structure": "a measured one from the Crystallography Open Database"}, "values": {"sites": {"Mg1": {"Vzz_1e21_V_per_m2": 1.07, "asymmetry": 0.65, "Vzz_axis": "at 90° to its shortest bond (to O)", "isotope": "25Mg", "quadrupole_coupling_size_MHz": 5.13, "highest_NQR_line_MHz": 1.44}, "Mg2": {"Vzz_1e21_V_per_m2": 1.1, "asymmetry": 0.7, "Vzz_axis": "towards a neighbouring O", "isotope": "25Mg", "quadrupole_coupling_size_MHz": 5.28, "highest_NQR_line_MHz": 1.47}, "Cr": {"Vzz_1e21_V_per_m2": -0.79, "asymmetry": 0.65, "isotope": "53Cr", "quadrupole_coupling_size_MHz": 2.85, "highest_NQR_line_MHz": 1.52}, "O1": {"Vzz_1e21_V_per_m2": -14.1, "asymmetry": 0.72, "isotope": "17O", "quadrupole_coupling_size_MHz": 8.72, "highest_NQR_line_MHz": 2.42}, "O2": {"Vzz_1e21_V_per_m2": -13.7, "asymmetry": 0.77, "isotope": "17O", "quadrupole_coupling_size_MHz": 8.49, "highest_NQR_line_MHz": 2.33}, "O3": {"Vzz_1e21_V_per_m2": -14.2, "asymmetry": 0.77, "isotope": "17O", "quadrupole_coupling_size_MHz": 8.8, "highest_NQR_line_MHz": 2.42}, "O4": {"Vzz_1e21_V_per_m2": 3.29, "asymmetry": 0.17, "isotope": "17O", "quadrupole_coupling_size_MHz": 2.03, "highest_NQR_line_MHz": 0.607}, "O5": {"Vzz_1e21_V_per_m2": 3.55, "asymmetry": 0.14, "isotope": "17O", "quadrupole_coupling_size_MHz": 2.2, "highest_NQR_line_MHz": 0.656}, "O6": {"Vzz_1e21_V_per_m2": -14.3, "asymmetry": 0.73, "isotope": "17O", "quadrupole_coupling_size_MHz": 8.84, "highest_NQR_line_MHz": 2.44}, "O7": {"Vzz_1e21_V_per_m2": -13.8, "asymmetry": 0.8, "isotope": "17O", "quadrupole_coupling_size_MHz": 8.56, "highest_NQR_line_MHz": 2.34}, "O8": {"Vzz_1e21_V_per_m2": 3.06, "asymmetry": 0.47, "isotope": "17O", "quadrupole_coupling_size_MHz": 1.89, "highest_NQR_line_MHz": 0.546}, "O9": {"Vzz_1e21_V_per_m2": 3.56, "asymmetry": 0.24, "isotope": "17O", "quadrupole_coupling_size_MHz": 2.2, "highest_NQR_line_MHz": 0.653}, "H1": {"Vzz_1e21_V_per_m2": 3.44, "asymmetry": 0.15, "isotope": "2H", "quadrupole_coupling_size_MHz": 0.238, "highest_NQR_line_MHz": 0.187}, "H2": {"Vzz_1e21_V_per_m2": 3.94, "asymmetry": 0.11, "isotope": "2H", "quadrupole_coupling_size_MHz": 0.272, "highest_NQR_line_MHz": 0.212}, "H3": {"Vzz_1e21_V_per_m2": 3.42, "asymmetry": 0.15, "isotope": "2H", "quadrupole_coupling_size_MHz": 0.236, "highest_NQR_line_MHz": 0.186}, "H4": {"Vzz_1e21_V_per_m2": 3.43, "asymmetry": 0.14, "isotope": "2H", "quadrupole_coupling_size_MHz": 0.237, "highest_NQR_line_MHz": 0.186}, "H5": {"Vzz_1e21_V_per_m2": 3.62, "asymmetry": 0.12, "isotope": "2H", "quadrupole_coupling_size_MHz": 0.25, "highest_NQR_line_MHz": 0.195}, "H6": {"Vzz_1e21_V_per_m2": 3.93, "asymmetry": 0.11, "isotope": "2H", "quadrupole_coupling_size_MHz": 0.272, "highest_NQR_line_MHz": 0.211}, "H7": {"Vzz_1e21_V_per_m2": 3.36, "asymmetry": 0.13, "isotope": "2H", "quadrupole_coupling_size_MHz": 0.232, "highest_NQR_line_MHz": 0.182}, "H8": {"Vzz_1e21_V_per_m2": 3.59, "asymmetry": 0.12, "isotope": "2H", "quadrupole_coupling_size_MHz": 0.248, "highest_NQR_line_MHz": 0.194}, "H9": {"Vzz_1e21_V_per_m2": 3.44, "asymmetry": 0.14, "isotope": "2H", "quadrupole_coupling_size_MHz": 0.238, "highest_NQR_line_MHz": 0.186}, "H10": {"Vzz_1e21_V_per_m2": 3.47, "asymmetry": 0.14, "isotope": "2H", "quadrupole_coupling_size_MHz": 0.24, "highest_NQR_line_MHz": 0.188}}}, "ground_state": {"method": "r²SCAN+rVV10", "program": "dft", "energy_above_hull_meV_per_atom": 0, "magnetic_order": "none"}, "run_times": {"this_property": ["r²SCAN+rVV10 single point with electric field gradients (42 atoms, 108 k-points): 23 s on 16 vCPUs (AMD EPYC)."]}}